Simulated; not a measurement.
{"formula": "Y2Pt6B", "space_group": "R-3m", "property": "plasma frequency and Fermi velocity", "method": {"name": "r²SCAN", "program": "The DFT code and BoltzTraP2 26.3.1", "known_error": "In our tests on 28 metals, its plasma frequencies missed the measured ones by 13% in the median and were mostly too high, most of all in the magnets Fe and FeSn, at 1.7 and 2.6 times the measured."}, "notes": ["BoltzTraP2 interpolated the bands from 189 irreducible k-points. The sums over the Fermi surface are at 300 K, without spin–orbit coupling. The plasma frequency is Drude's, unscreened. All electrons are taken to have one mean free path λ, which isn't calculated. Correlations that make electrons heavier are left out."], "values": {"plasma_frequency_eV": 3.64, "rms_fermi_velocity_1e5_m_per_s": 6.35, "resistivity_times_mean_free_path_1e-16_ohm_m2": 24.9, "lowest_plasma_frequency_eV": 3.22, "highest_plasma_frequency_eV": 4.36, "resistivity_times_mean_free_path_along_best_axis_1e-16_ohm_m2": 18.3, "resistivity_times_mean_free_path_along_worst_axis_1e-16_ohm_m2": 30.5}, "structure": {"cell": {"a": 5.793, "c": 15.197}, "sites": [["Y", "6c", 0, 0, 0.2553], ["Pt", "18h", 0.165, 0.835, 0.5779], ["B", "3a", 0, 0, 0]], "relaxed_in": "r²SCAN", "starting_structure": "a calculated one from the Alexandria database"}, "ground_state": {"method": "r²SCAN", "program": "dft", "energy_above_hull_meV_per_atom": 0, "magnetic_order": "none"}, "notes_on_the_results": {"notes": ["The plasma frequency is 3.22 eV in the ab plane and 4.36 along c, with a root mean square of 3.64. On their own k-mesh, these sums have 0.21 states per eV and atom at the Fermi level.", "The resistivity times λ is 30.5 × 10⁻¹⁶ Ω m² in the ab plane and 18.3 along c, with a harmonic mean of 24.9."]}, "run_times": {"this_property": ["r²SCAN single point with band energies (9 atoms, 7×7×7 k-mesh, bands at 65 k-points): 14 s on 4 vCPUs (AMD EPYC).", "r²SCAN single point with band energies, 2 runs (9 atoms, 7×7×7 k-mesh): 12 s (bands at 189 k-points) and 15 s (bands at 320 k-points) on 16 vCPUs (AMD EPYC).", "BoltzTraP2, band interpolation and Boltzmann transport, 2 runs (9 atoms, 5 bands): 5 s (65 irreducible k-points) and 6 s (189 irreducible k-points) on 4 vCPUs (AMD EPYC).", "Together these used 8.9 vCPU-minutes."]}}